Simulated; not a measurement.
{"formula": "NaPuCl5", "space_group": "C2/c", "property": "electric field gradients and quadrupole couplings", "method": {"name": "r²SCAN+U (U = 1 eV on Pu)", "program": "dft", "known_error": "In our tests on 74 crystals, none a known magnet or with a U, 83 quadrupole couplings lay typically 10% from the measured ones, but small ones can be far off, and in four salts with nearly degenerate d orbitals Fe's Mössbauer splittings were mostly 1.6 to 3 times too large."}, "notes": ["The gradients are for atoms at rest. Vzz is the tensor's principal value of largest size. A coupling is the size of eQVzz/h, for the isotope's tabulated quadrupole moment Q (Stone, IAEA, INDC(NDS)-0833, 2021). A site's number counts its element's sites in the structure's order.", "Spin–orbit coupling is left out, which can move the gradients at and beside Pu. In our tests it moved some heavy elements' by next to nothing, and Bi's in Bi₂Se₃ by over half.", "The gradients are those of the magnetic state, whose order, uneven filling of the orbitals or slight distortion can give a site a gradient or an asymmetry that the structure's symmetry forbids. Where it makes a site's atoms differ, the largest is given. An NQR line leaves out the hyperfine field of that order, which would split it.", "The remaining notes are on the crystal's structure and ground state.", "r²SCAN+U can choose the wrong magnetic order, or give one to a crystal that really has none."], "caution": "Some of these results are doubtful; see the notes after them.", "values": {"sites": {"Na": {"Vzz_1e21_V_per_m2": -0.43, "asymmetry": 0.35, "isotope": "23Na", "quadrupole_coupling_size_MHz": 1.07, "highest_NQR_line_MHz": 0.545}, "Pu": {"Vzz_1e21_V_per_m2": null}, "Cl1": {"Vzz_1e21_V_per_m2": 5.61, "asymmetry": 0.77, "Vzz_axis": "along b (towards a neighbouring Pu)", "isotope": "35Cl", "quadrupole_coupling_size_MHz": 11.1, "highest_NQR_line_MHz": 6.07}, "Cl2": {"Vzz_1e21_V_per_m2": -5.78, "asymmetry": 0.97, "isotope": "35Cl", "quadrupole_coupling_size_MHz": 11.4, "highest_NQR_line_MHz": 6.54}, "Cl3": {"Vzz_1e21_V_per_m2": 6.32, "asymmetry": 0.61, "Vzz_axis": "towards a neighbouring Pu", "isotope": "35Cl", "quadrupole_coupling_size_MHz": 12.5, "highest_NQR_line_MHz": 6.61}}}, "structure": {"cell": {"a": 8.709, "b": 11.226, "c": 8.141, "beta": 94.05}, "sites": [["Na", "4a", 0, 0, 0], ["Pu", "4e", 0, 0.4175, 0.25], ["Cl", "4e", 0, 0.1845, 0.25], ["Cl", "8f", 0.0524, 0.374, 0.5713], ["Cl", "8f", 0.2028, 0.0936, 0.7722]], "relaxed_in": "r²SCAN+U (U = 1 eV on Pu)", "starting_structure": "a calculated one from the Alexandria database"}, "ground_state": {"method": "r²SCAN+U", "program": "dft", "energy_above_hull_meV_per_atom": 15, "magnetic_order": "ferromagnetic", "kind_of_order_is_decided_in_this_method": false}, "notes_on_the_results": {"notes": ["In 10²¹ V/m², Vzz comes out as −19.4 (asymmetry 0.22) at Pu. That isn't given as a value, since the f shell may be partly filled, and this calculation can't be relied on for which of its orbitals are filled.", "By Löwdin's projections, Cl1's p orbital along the axis of Vzz holds 1.76 electrons, and the two across it 1.85 each on average; Cl2's p orbital along the axis of Vzz holds 1.84 electrons, and the two across it 1.73 each on average; Cl3's p orbital along the axis of Vzz holds 1.74 electrons, and the two across it 1.85 each on average. These counts move charge from anions to cations, so they compare only between sites with like neighbours, and to about 0.03 electron. In our tests an imbalance of under 0.2 electron followed the gradient poorly.", "Where the asymmetry is near 1, Vzz's sign and axis say little.", "The remaining notes are on the crystal's structure and ground state.", "The ground state's moments on plutonium are the spins alone, without the orbital moments that spin–orbit coupling brings. The real moments on plutonium, and their order, may be quite different, or they may vanish.", "The magnetic order is undecided, since the lowest states are too close to rank with confidence.", "The gap depends on the order: in r²SCAN+U and on the same k-points, another state, with opposed spins and no net moment, has a gap that is 0.05 eV wider.", "The electrons with a U may settle in several states, and this is the lowest that a search found in this cell."]}, "run_times": {"this_property": ["r²SCAN+U single point with electric field gradients (14 atoms, 192 k-points, spin-polarised): 75 s on 16 vCPUs (Intel Xeon).", "r²SCAN+U single point (14 atoms, 192 k-points, spin-polarised): 84 s on 16 vCPUs (Intel Xeon).", "Together these used 42 vCPU-minutes."]}}